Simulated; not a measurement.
{"step": "CHCHCCHCHCHCC* + O* → CHCHCCCHCHCC* + OH*", "face": "Rh(100)", "about": "Part of a network of reactions for the thermal atomic layer deposition of Rh on itself. The slab was cut from the crystal at rev-vdW-DF2's lattice (a = 3.811 Å), and is 7.6 Å thick, with its lowest 60% of atoms held. In rev-vdW-DF2 its surface energy is 14% above that of the lowest face that was tried, (111). In rev-vdW-DF2's tests of this slab with Cl, CO and an adatom, a finer k-mesh than the energies' moved an energy of adsorption by up to 0.01 eV (0.6%), a wider cell (where the site was the same) by 0.007 eV (0.4%), and more held layers by 0.02 eV (1.1%), where the percentages are of those energies' mean size.", "method": "Plane-wave PAW DFT in our DFT code. rev-vdW-DF2 made the structures and vibrations, from starts that learned potentials proposed, and r²SCAN+rVV10, optB88-vdW and RPBE are single points on those structures. optB88-vdW is close kin to rev-vdW-DF2, so their agreement shows little, and RPBE has no dispersion, so it binds large fragments too weakly. A star marks what is adsorbed. Each fragment is alone in its cell on a clean face, where a film that grows is crowded and rough. Energies are electronic, with no zero-point energy unless they say so. The slab is Rh80, with its lowest 48 atoms held, in a cell of 1.16 nm² by 25 Å, with a dipole correction. Its k-mesh is 2×2 shifted for structures and 3×3 for energies, which are extrapolated from a Gaussian smearing of 0.2 eV. Each energy had a search for lower electronic states. rev-vdW-DF2's also tested for a magnet, and the other methods have spin only where it found one. Wavenumbers are with the slab held still, so by the reduced mass the stretch of a bond to one of its atoms is too low, by up to about half where that atom is much the lighter. Reactants and products are each at their lowest found, and apart, from runs that aren't among those timed here. Atoms count as bonded within 1.22 times the sum of their covalent radii plus 0.1 Å, and hollows of different stacking aren't told apart.", "search": "The learned potential PET-MAD began 18 scans and 40 guesses with the bonds half made, and refined the lowest, which it also tried at 24 other places. Another learned potential climbed from 32 copies of the lowest tops. DFT tried 1 of the lowest paths, and a lower one may exist. Moves between sites and conformers are taken to be faster than the step. One calculator jumped between all these structures, which is the likely cause of any warning on its trajectory's energy.", "known_errors": ["Against 15 barriers of small molecules on Ru, Rh, Ir and NiAl, derived from measurements (three are those of functionals that match molecular beams, one of them RPBE), the mean absolute error was 0.41 eV (46% of the mean size) in rev-vdW-DF2, 0.50 (55%) in r²SCAN+rVV10, 0.35 (39%) in optB88-vdW and 0.16 (18%) in RPBE. On average rev-vdW-DF2 put the 7 from the gas 0.56 eV (77%) too low, the 5 splittings on the surface 0.29 eV (31%) too low and the 3 recombinations 0.28 eV (22%) too high. In rev-vdW-DF2, 29 differences between them of over 0.2 eV (0.87 on average) were 58% off, and 86% had the right sign. So rev-vdW-DF2 missed our pass mark (0.2 eV and 25%, with differences under 50% off and 85% right in sign). RPBE met it. Trends between faces are barely tested. No measured case had a halogen, a precursor or a large ligand, or was on Mo or a silicide.", "A random 162 steps were searched again on PET-MAD alone, about three times as hard and from another seed. In rev-vdW-DF2 its top was over 0.1 eV lower (about 14% of a typical barrier) in 24, and that much higher in 11. Only 10 of the lower ones were converged saddles that lead to the products, and those were at most 0.5 eV lower.", "As a test of the program alone, VASP made r²SCAN+rVV10 single points on the same structures for 1099 steps of smaller fragments without spin. Its barriers differed from our DFT code's by a mean 0.004 eV (0.6% of their mean size), and by at most 0.03."], "outcome": "The top is a saddle that was converged on DFT's forces, with a negative curvature along its mode. DFT relaxations from its two sides gave the structures before and after it. Those could stop at 0.05 eV/Å, so either may be a shelf and no true minimum.", "top_above_the_reactants_eV": {"rev-vdW-DF2": 1.38, "r²SCAN+rVV10": 1.5, "optB88-vdW": 1.4, "RPBE": 1.37, "range": "0.13 eV, 9% of their mean size (0.12 eV without RPBE)"}, "reaction_energy_eV": {"rev-vdW-DF2": 0.21, "r²SCAN+rVV10": 0.29, "optB88-vdW": 0.21, "RPBE": -0.01, "range": "0.30 eV, 167% of their mean size (0.08 eV without RPBE)", "signs": "too near zero to tell"}, "rates": {"about": "By transition-state theory, at kT/h over the highest in free energy of the top and the two sides, with no tunnelling, diffusion or count of equivalent paths. Where two fragments meet, a constant is per site, and is to be multiplied by both coverages. The adsorbate's atoms vibrate harmonically on a rigid slab, with imaginary modes and those under 50 cm⁻¹ raised to that, which understates the entropy of what is loosely bound.", "°C": [200, 300, 400], "forward": {"rev-vdW-DF2_zero_point_change_to_the_top_eV": -0.15, "rev-vdW-DF2_prefactor_over_the_top_at_300_°C_per_s": "4.9e+12", "log10_rate_constant_per_s": {"rev-vdW-DF2": [-0.5, 1.9, 3.5], "r²SCAN+rVV10": [-1.7, 0.8, 2.6], "optB88-vdW": [-0.7, 1.7, 3.4], "RPBE": [-0.4, 1.9, 3.6], "range": [1.3, 1.1, 1.0], "range_without_RPBE": [1.2, 1.1, 0.9]}}, "backward": {"rev-vdW-DF2_zero_point_change_to_the_top_eV": -0.1, "rev-vdW-DF2_prefactor_over_the_top_at_300_°C_per_s": "1.3e+12", "log10_rate_constant_per_s": {"rev-vdW-DF2": [0.7, 2.7, 4.1], "r²SCAN+rVV10": [0.4, 2.4, 3.8], "optB88-vdW": [0.6, 2.6, 4.0], "RPBE": [-1.5, 0.8, 2.5], "range": [2.2, 1.9, 1.6], "range_without_RPBE": [0.3, 0.3, 0.3]}}}, "in_rev-vdW-DF2": {"apart": {"CHCHCCHCHCHCC*": "C to 4 Rh; C to 2 Rh (×3); C to 1 Rh (×4)", "O*": "O to 4 Rh", "CHCHCCCHCHCC*": "C to 4 Rh; C to 2 Rh (×4); C to 1 Rh", "OH*": "O to 2 Rh"}, "along_the_path": {"before": {"eV_against_the_top_on_the_structures_mesh": -1.19, "parting_C7–H8_Å": 1.1, "forming_H8–O14_Å": 2.56, "bonded": "C to 4 Rh; C to 2 Rh (×3); C to 1 Rh (×4); O to 2 Rh"}, "top": {"eV_against_the_top_on_the_structures_mesh": 0.0, "parting_C7–H8_Å": 1.54, "forming_H8–O14_Å": 1.14, "bonded": "C to 4 Rh; C to 2 Rh (×3); C to 1 Rh (×4); O to 2 Rh"}, "after": {"eV_against_the_top_on_the_structures_mesh": -0.13, "parting_C7–H8_Å": 2.32, "forming_H8–O14_Å": 0.98, "bonded": "C to 4 Rh; C to 2 Rh (×3); C to 1 Rh (×4); O to 2 Rh"}}, "at_the_top": {"bonds_to_the_slab_Å": {"C1–Rh(s)": [1.96, 1.97, 2.47, 2.47], "C2–Rh(s)": [2.03, 2.11], "C3–Rh(s)": [2.18], "C5–Rh(s)": [2.24], "C7–Rh(s)": [2.25], "C9–Rh(s)": [2.0, 2.12], "C10–Rh(s)": [2.35], "C12–Rh(s)": [2.01, 2.11], "O14–Rh(s)": [2.02, 2.02]}, "own_bonds_Å": {"C1–C2": 1.39, "C2–C3": 1.43, "C3–C5": 1.46, "C5–C7": 1.43, "C7–C9": 1.43, "C9–C10": 1.45, "C10–C12": 1.42, "H8–O14": 1.14}, "bader_charge_e": -1.48, "bader_charges_e": {"C1": -0.26, "C2": -0.23, "C3": -0.04, "C5": -0.07, "C7": -0.24, "C9": -0.19, "C10": -0.05, "C12": -0.22, "O14": -0.89}, "work_function_eV": {"clean": 5.37, "with_it": 4.89}, "d_band_centre_of_the_bonded_atoms_when_clean_eV": -1.69, "largest_move_of_a_slab_atom_Å": 0.32, "wavenumbers_cm-1": "924i 129 180 245 279 291 327 332 354 370 413 424 433 466 470 498 510 532 602 631 727 744 785 832 855 907 921 1033 1081 1140 1149 1188 1228 1265 1310 1340 1370 1427 2984 2999 3024 3043", "structure_Å": "C1 0.00 0.00 1.13; C2 -1.30 -0.03 1.60; C3 -2.18 -1.01 2.15; H4 -1.76 -1.81 2.78; C5 -3.63 -0.84 2.12; H6 -4.22 -1.60 2.64; C7 -4.22 0.45 1.93; H8 -5.75 0.29 1.88; C9 -3.47 1.63 1.63; C10 -3.74 2.98 2.07; H11 -4.45 3.10 2.91; C12 -2.99 4.11 1.64; H13 -2.96 4.99 2.29; O14 -6.82 0.09 1.53; Rh(s) -1.71 -1.43 0.07; Rh(s) -1.82 1.44 0.30; Rh(s) 1.01 -1.34 0.08; Rh(s) 0.93 1.39 0.09; Rh(s) -4.35 -1.34 0.06; Rh(s) -4.46 1.41 -0.10; Rh(s) -4.46 4.10 0.13; Rh(s) -1.71 4.08 0.09; Rh(s) -7.07 -1.34 0.12; Rh(s) -7.14 1.43 0.07"}}, "run_times": ["a search for a fragment's poses with the learned potential PET-MAD (93 atoms): 1,097 s on 16 vCPUs (Intel Xeon).", "a search for a step's saddles with the learned potential PET-MAD (94 atoms): 1,107 s on 16 vCPUs (AMD EPYC).", "rev-vdW-DF2 search for a saddle and its ends in our DFT code, with the learned potential PET-MAD choosing the steps (94 atoms): 562 s on 16 vCPUs (AMD EPYC).", "rev-vdW-DF2 relaxation of a slab in our DFT code (80 atoms): 67 s on 16 vCPUs (Intel Xeon).", "rev-vdW-DF2 single point on a slab in our DFT code, with a search for lower electronic states, 3 runs (80 to 94 atoms): 36 to 721 s each on 16 vCPUs (AMD EPYC, Intel Xeon).", "r²SCAN+rVV10 single point on a slab in our DFT code, with a search for lower electronic states, 2 runs (80 to 94 atoms): 157 to 781 s each on 16 vCPUs (AMD EPYC, Intel Xeon).", "optB88-vdW single point on a slab in our DFT code, with a search for lower electronic states, 2 runs (80 to 94 atoms): 91 to 129 s each on 16 vCPUs (AMD EPYC, Intel Xeon).", "RPBE single point on a slab in our DFT code, with a search for lower electronic states, 2 runs (80 to 94 atoms): 106 to 153 s each on 16 vCPUs (Intel Xeon).", "searches for saddles and their ends with a learned potential, and not DFT (94 atoms): 30 s on one shared H100.", "rev-vdW-DF2 force constants of an adsorbate by finite differences in our DFT code, 3 runs (94 atoms): 597 to 1,677 s each on 16 vCPUs (AMD EPYC, Intel Xeon)."]}